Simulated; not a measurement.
{"formula": "CuAlBr4", "space_group": "P-42c", "property": "point defect", "of": {"defect": "Tm on Cu's site"}, "method": {"name": "HSE06 supercell at one k-point, with the atoms held where r²SCAN+rVV10 left them after a search in PBEsol, and corrected for its size, with the 4f electrons of Tm held in the core, as many as Tm³⁺ has", "program": "VASP 6.6.1, with our DFT code for the band gap and the permittivities, and pydefect 0.10.1 for the correction", "known_error": "This sort of defect wasn't checked systematically, but donors' levels deeper than 0.1 eV were 0.3 eV from measured ones on average, and anion vacancies' 0.5 eV; any level at which the 4f shell of Tm gains or loses an electron is missing, and so is any charge that needs one."}, "notes": ["Charges from +2 to −2 were calculated, in a supercell of 48 atoms whose images lie 11.2 Å apart. There, at one mean-value k-point, away from Γ, VASP relaxed 18 defect structures with PBEsol, and then, with r²SCAN+rVV10, the best at each charge that the defect held. A relaxation stops, often at its first step in the second functional, once it is predicted to gain under 4 meV more in the first or 8 meV in the second, and that gain is counted. One that runs out of steps may have up to 50 meV left. The size correction (after Kumagai and Oba) uses a static permittivity of 4.6 to 5.6 by axis.", "Only the nearest neighbours are listed, so longer bonds may be left out.", "The remaining notes are on the crystal's structure and ground state.", "r²SCAN+rVV10 puts Cu's and Ag's filled d levels too high, so such a compound's gap is typically 1 to 2 eV too narrow, and can close."], "caution": "Some of these results are doubtful; see the notes after them.", "structure": {"cell": {"a": 5.617, "c": 10.573}, "sites": [["Cu", "2e", 0, 0, 0], ["Al", "2b", 0.5, 0, 0.25], ["Br", "8n", 0.2479, 0.265, 0.6267]], "relaxed_in": "r²SCAN+rVV10", "starting_structure": "a measured one from the Crystallography Open Database"}, "values": {"host_band_gap_eV": 3.99, "stable_charges": [2, 1, 0, -2], "transition_levels": [{"charges": "+2/+1", "above_valence_band_eV": 1.73, "below_conduction_band_eV": 2.26}, {"charges": "+1/0", "above_valence_band_eV": 1.89, "below_conduction_band_eV": 2.1}, {"charges": "0/-2", "above_valence_band_eV": 3.62, "below_conduction_band_eV": 0.36}]}, "ground_state": {"method": "r²SCAN+rVV10", "program": "our DFT code", "energy_above_hull_meV_per_atom": 0, "magnetic_order": "none"}, "notes_on_the_results": {"notes": ["VASP then ran HSE06 on five of the defect's structures and on the perfect cell, with the atoms held. Those are the states that were stable in r²SCAN or might become so, and the hybrid hasn't tested any other charge. The valence-band top is the perfect cell's highest level, moved by r²SCAN's step from its k-point to the true top, and the gap of 4.0 eV is HSE06's by our DFT code.", "As the Fermi level rises through the gap, the defect's charge goes from +2 to +1, then 0, then −2. (+2/+1) lies 1.73 eV above the valence-band top and 2.26 eV below the conduction-band bottom. (+1/0) lies 1.89 eV above the valence-band top and 2.10 eV below the conduction-band bottom. (0/−2) lies 3.62 eV above the valence-band top and 0.36 eV below the conduction-band bottom. It takes more than one electron at once (negative U), and there the charge −1 lies 0.33 eV higher.", "Counting from the valence-band top, the study from r²SCAN+rVV10's energies, in the same gap, has (+2/+1) at 1.67 eV; (+1/0) at 1.91 eV; (0/−2) at 3.62 eV.", "At a charge of +2, it has 5 Br at 2.65 to 2.95 Å, where Cu had 4 Br at 2.44 Å, and lies 0.9 Å off the site. At a charge of +1, with one unpaired electron and 53% of the atoms' spin on one Tm, it has 6 Br at 2.61 to 3.11 Å and 1 Al at 2.97 Å, where Cu had 4 Br at 2.44 Å, and lies 1.1 Å off the site, and 3 Br atoms have moved 0.6 to 0.7 Å off their sites. At a charge of 0, it has 4 Br at 2.53 to 2.92 Å and 1 Al at 2.86 Å, where Cu had 4 Br at 2.44 Å (of which 1 Br is now 3.10 Å away), and lies 1.2 Å off the site, and one Br atom has moved 1.1 Å away from the defect's site. At a charge of −2, it has 4 Br at 2.63 to 2.96 Å and 2 Al at 2.93 to 2.96 Å, where Cu had 4 Br at 2.44 Å, and lies 0.6 Å off the site, and 2 Br atoms have moved 1.0 Å off their sites.", "At a charge of −2 at least one starting structure didn't settle, or rearranged the whole cell, and is left out. The 4f electrons of Tm are held in the core, so any band edge, level or trapping that they would bring is left out.", "The charge +1 is stable by only 0.08 eV, which is within this method's error, so it may not be stable at all. HSE06 often makes so wide a gap too narrow, by a few tenths of an eV or, in the widest, by over 2 eV, so levels may lie further from one edge or both than is given, and one just inside the true gap may be missed."]}, "run_times": {"this_property": ["Our DFT code, r²SCAN single point, 2 runs (12 atoms): 8 s (36 k-points) and 15 s (128 k-points) on 4 vCPUs (AMD EPYC).", "Our DFT code, r²SCAN single point with band energies, 3 runs (12 atoms): from 6 s (36 k-points, bands at 6 k-points) to 17 s (36 k-points, bands at 43 k-points) on 4 vCPUs (AMD EPYC), summing to 37 s.", "Our DFT code, HSE06 single point with band energies (12 atoms, 32 k-points, bands at 1 k-point): 52 s on 16 vCPUs (AMD EPYC).", "Our DFT code, r²SCAN DFPT Γ-point phonons, permittivity and Born charges with their ground state (12 atoms, 75 k-points, further k-points of its own for the field's response): 38 s on 16 vCPUs (AMD EPYC).", "pydefect, finite-size charge corrections, 22 runs: 2 to 3 s each on 4 vCPUs (AMD EPYC), summing to 47 s.", "Its runs, timed or not, include those on the perfect crystal, and the semilocal search for the defect's structures."]}}